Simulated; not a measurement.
{"formula": "Pd5Pt6Au", "space_group": "Immm", "property": "plasma frequency and Fermi velocity", "method": {"name": "r²SCAN", "program": "The DFT code and BoltzTraP2 26.3.1", "known_error": "In our tests on 28 metals, its plasma frequencies missed the measured ones by 13% in the median and were mostly too high, most of all in the magnets Fe and FeSn, at 1.7 and 2.6 times the measured."}, "notes": ["The sums over the Fermi surface are at 300 K, without spin–orbit coupling. The plasma frequency is Drude's, unscreened. All electrons are taken to have one mean free path λ, which isn't calculated. Correlations that make electrons heavier are left out.", "These are the figures of the magnetic order that is given, and can change much with that order."], "caution": "Some of these results are doubtful; see the notes after them.", "values": {"plasma_frequency_eV": 5.61, "rms_fermi_velocity_1e5_m_per_s": 3.44, "resistivity_times_mean_free_path_1e-16_ohm_m2": 6.59, "lowest_plasma_frequency_eV": 5.41, "highest_plasma_frequency_eV": 5.83, "resistivity_times_mean_free_path_along_best_axis_1e-16_ohm_m2": 6.29, "resistivity_times_mean_free_path_along_worst_axis_1e-16_ohm_m2": 6.79, "spin_polarisation_of_current_percent": 13}, "structure": {"cell": {"a": 3.924, "b": 7.94, "c": 11.773}, "sites": [["Pd", "2a", 0, 0, 0], ["Pd", "4i", 0, 0, 0.3334], ["Pd", "4j", 0.5, 0, 0.1674], ["Pt", "4h", 0, 0.2555, 0.5], ["Pt", "8l", 0, 0.2472, 0.1678], ["Au", "2d", 0.5, 0, 0.5]], "relaxed_in": "r²SCAN", "starting_structure": "a calculated one from the Alexandria database"}, "ground_state": {"method": "r²SCAN", "program": "dft", "energy_above_hull_meV_per_atom": 34, "magnetic_order": "ferromagnetic", "kind_of_order_is_decided_in_this_method": false}, "notes_on_the_results": {"notes": ["The plasma frequency is 5.83 eV along a, 5.56 along c and 5.41 along b, with a root mean square of 5.61.", "The resistivity times λ is 6.29 × 10⁻¹⁶ Ω m² along a, 6.70 along b and 6.79 along c, with a harmonic mean of 6.59.", "The mean plasma frequency is 4.21 eV for the majority spin and 3.71 eV for the minority spin, which add in squares. In these sums the two spins have 0.66 and 0.90 states per eV and atom, with root-mean-square velocities of 3.96 and 2.99 × 10⁵ m/s. With one relaxation time, the current's spin polarisation is 13%, in favour of the majority spin.", "These figures aren't quite converged: between the two densest k-meshes that were used, the lowest, the middle and the highest plasma frequency differ by 0.23, 0.27 and 0.32 eV, and their root mean square by 5%.", "A check of the slopes at some points suggests that the interpolation makes the plasma frequency about 5% too low.", "The remaining notes are on the crystal's structure and ground state.", "The magnetic order is undecided, since the lowest states are too close to rank with confidence. DFT often gives a metal weak moments that the real one lacks, so this one's may not be real.", "The moments vanish in a run with spin–orbit coupling, so the magnetic order that is given may exist only without it."]}, "run_times": {"this_property": ["r²SCAN single point with band energies, 55 runs (12 atoms, 540 k-points, spin-polarised): from 22 s (bands at 76 k-points) to 3.2 min (bands at 345 k-points) on 16 vCPUs, summing to 48 min.", "BoltzTraP2, band interpolation and Boltzmann transport, 4 runs (12 atoms): from 14 s (26 bands, 76 irreducible k-points) to 35 s (28 bands, 1,319 irreducible k-points) on 4 vCPUs (Intel Xeon), summing to 93 s.", "BoltzTraP2, band interpolation and Boltzmann transport, 2 runs (12 atoms, 28 bands): 71 s (3,789 irreducible k-points) and 8.3 min (11,197 irreducible k-points) on 32 vCPUs.", "Together these used 18 vCPU-hours."]}}